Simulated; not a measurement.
{"formula": "Y6P2Te3Se", "space_group": "C2/m", "property": "orbital make-up of the electronic states", "method": {"name": "r²SCAN+rVV10, with Löwdin's projections of the states", "program": "our DFT code", "known_error": "In our tests on 61 crystals, our DFT code and VASP agreed within 0.05 eV on a centre and 1 point on a share nine times in ten, but another choice of orbitals often changes a share by 10 to 60% of itself, and typically moves a centre by 0.1 eV, or by 0.3 for an early metal's d and 0.7 for a metal's p."}, "notes": ["Our DFT code projects the states on free atoms' orbitals, made orthogonal by Löwdin's method, and our own script averages over energy, so counts and shares are approximate.", "A shell's centre is the mean energy of the middle 80% of its filled states, over all its element's atoms, and its marks are the means around their 10% and 90% points. Its count includes its share of the bonds, so a formally empty shell has one too.", "Energies are from the Fermi level, and states are counted down to −17 eV. A shell may have gaps between its marks, so its centre is a mean and needn't be a level. Weight in a distant band can pull a mark far out, and the centre too.", "Densities of states are of both spins, and are converged to about 5%, except beside narrow peaks and in dips. Those at the Fermi level are averaged over about 0.1 eV, so beside a steep edge they take in its tail.", "The rest of the states lies in shells that aren't named, such as most elements' outer s, or in no orbital, as between the atoms. Most metals' empty p shells aren't projected on, so their neighbours' counts and shares take in part of that weight.", "The d shell of Y is wide enough to take in part of the neighbours' states, so its weight in the filled states and at the Fermi level can be too high.", "These states are calculated without spin–orbit coupling, which would split Se 4p and Te 5p."], "values": {"filled_shells": {"Y 4d": {"electrons_per_atom": 2.1, "centre_eV": null, "lower_mark_eV": null, "upper_mark_eV": -0.4}, "P 3p": {"electrons_per_atom": 3.9, "centre_eV": -3.54, "lower_mark_eV": -4.8, "upper_mark_eV": -2.9}, "Te 5s": {"electrons_per_atom": 1.6, "centre_eV": -12.5, "lower_mark_eV": -12.9, "upper_mark_eV": -11.9}, "Te 5p": {"electrons_per_atom": 4.6, "centre_eV": -4.09, "lower_mark_eV": -5.5, "upper_mark_eV": -2.8}, "Se 4p": {"electrons_per_atom": 4.6, "centre_eV": -5.16, "lower_mark_eV": -6.0, "upper_mark_eV": -3.9}}, "states_at_the_fermi_level_per_eV_per_atom": 0.32, "mean_states_per_eV_per_atom_in_ranges_from_the_fermi_level": {"−1.5 to 0 eV": 0.22, "−0.3 to 0 eV": 0.3, "0 to 0.3 eV": 0.37, "0 to 1.5 eV": 0.54}, "shares_at_the_fermi_level_percent": {"Y 4d": 83, "Te 5p": 6, "P 3p": 3, "Se 4p": 1, "the rest": 7}, "states_at_the_fermi_level_per_eV_per_atom_of_its_element": {"Y 4d": 0.53, "P 3p": 0.059, "Te 5s": 0.005, "Te 5p": 0.072, "Se 4p": 0.036}}, "structure": {"cell": {"a": 18.402, "b": 4.127, "c": 8.48, "beta": 105.18}, "sites": [["Y", "4i", 0.1654, 0, 0.6156], ["Y", "4i", 0.1766, 0, 0.0614], ["Y", "4i", 0.4863, 0, 0.258], ["P", "4i", 0.3325, 0, 0.1658], ["Te", "2a", 0, 0, 0], ["Te", "4i", 0.3373, 0, 0.666], ["Se", "2c", 0, 0, 0.5]], "relaxed_in": "r²SCAN+rVV10", "starting_structure": "a calculated one from the Alexandria database"}, "ground_state": {"method": "r²SCAN+rVV10", "program": "our DFT code", "energy_above_hull_meV_per_atom": 8, "magnetic_order": "none"}, "notes_on_the_results": {"notes": ["Part of Y 4d lies far down, among the s bands, which pull its lower mark down to −9.3 eV, and can pull its centre too, which comes out at −3.50 eV, so neither is given as a value.", "Within 1.5 eV of the Fermi level the density of states, per eV and atom and averaged over about 0.1 eV, is highest (0.85) at the upper end of that range. Within 1.5 eV of the Fermi level it is lowest (0.023) at the lower end of that range."]}, "run_times": {"this_property": ["Our DFT code, r²SCAN+rVV10 single point with density of states (12 atoms, 405 k-points, 2,048-point k-mesh for the density of states): 95 s on 16 vCPUs (AMD EPYC)."]}}